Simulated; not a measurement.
{"formula": "V2Fe3Co4", "space_group": "C2/m", "property": "electric field gradients and quadrupole couplings", "method": {"name": "r²SCAN", "program": "dft", "known_error": "In our tests on 74 crystals, none a known magnet or with a U, 83 quadrupole couplings lay typically 10% from the measured ones, but small ones can be far off, and in four salts with nearly degenerate d orbitals Fe's Mössbauer splittings were mostly 1.6 to 3 times too large."}, "notes": ["The gradients are for atoms at rest. Vzz is the tensor's principal value of largest size. A coupling is the size of eQVzz/h, for the isotope's tabulated quadrupole moment Q (Stone, IAEA, INDC(NDS)-0833, 2021). A site's number counts its element's sites in the structure's order.", "The gradients are those of the magnetic state, whose order, uneven filling of the orbitals or slight distortion can give a site a gradient or an asymmetry that the structure's symmetry forbids. Where it makes a site's atoms differ, the largest is given. An NQR line leaves out the hyperfine field of that order, which would split it.", "The remaining notes are on the crystal's structure and ground state.", "r²SCAN puts the magnetic metals Cr, Fe and Co too low in energy beside many of their compounds, so one that has been made can seem unstable, most of all where that element is among its competing phases.", "r²SCAN can give a metal moments that are too large, or that the real one lacks, and can choose the wrong order."], "caution": "The crystal's structure or ground state is in some doubt; see the notes after the results.", "values": {"sites": {"V": {"Vzz_1e21_V_per_m2": 1.18, "asymmetry": 0.21, "Vzz_axis": "at 82° to its shortest bond (to Fe)", "isotope": "51V", "quadrupole_coupling_size_MHz": 1.48, "highest_NQR_line_MHz": 0.316}, "Fe1": {"Vzz_1e21_V_per_m2": 2.5, "asymmetry": 0.33}, "Fe2": {"Vzz_1e21_V_per_m2": 1.27, "asymmetry": 0.58}, "Co1": {"Vzz_1e21_V_per_m2": -0.98, "asymmetry": 0.03, "isotope": "59Co", "quadrupole_coupling_size_MHz": 9.93, "highest_NQR_line_MHz": 2.13}, "Co2": {"Vzz_1e21_V_per_m2": -1.44, "asymmetry": 0.75, "isotope": "59Co", "quadrupole_coupling_size_MHz": 14.6, "highest_NQR_line_MHz": 2.94}}}, "structure": {"cell": {"a": 8.982, "b": 2.915, "c": 8.536, "beta": 109.13}, "sites": [["V", "4i", 0.3328, 0, 0.7768], ["Fe", "2a", 0, 0, 0], ["Fe", "4i", 0.3367, 0, 0.4477], ["Co", "4i", 0.0037, 0, 0.6664], ["Co", "4i", 0.3349, 0, 0.1078]], "relaxed_in": "r²SCAN", "starting_structure": "a calculated one from the Alexandria database"}, "ground_state": {"method": "r²SCAN", "program": "dft", "energy_above_hull_meV_per_atom": 120, "magnetic_order": "ferrimagnetic"}, "notes_on_the_results": {"notes": ["By Löwdin's projections, V's d orbitals hold 4.00 electrons, and dxy + dx²−y² − (dxz + dyz)/2 − dz² is +0.10, with z along the axis of Vzz. These counts move charge from anions to cations, so they compare only between sites with like neighbours, and to about 0.03 electron. A positive imbalance makes Vzz more positive, but uneven p orbitals, which aren't counted, often outweigh it.", "At Fe1, Fe2, Co1 and Co2, a coarser mesh of k-points may change the gradient by up to a quarter, or by 0.04 × 10²¹ V/m² where it is small.", "The remaining notes are on the crystal's structure and ground state.", "The crystal's relaxation moved far from the starting structure."]}, "run_times": {"this_property": ["r²SCAN single point with electric field gradients, 2 runs (9 atoms, spin-polarised): 2.1 min (1,920 k-points) and 4.0 min (3,920 k-points) on 16 vCPUs (AMD EPYC).", "r²SCAN single point (9 atoms, 864 k-points, spin-polarised): 61 s on 16 vCPUs (AMD EPYC).", "Together these used 1.9 vCPU-hours."]}}